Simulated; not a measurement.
{"formula": "SiB3", "space_group": "Imma", "property": "vacancy", "of": {"defect": "Si vacancy", "site": ["Si", "8h", 0, 0.1546, 0.0025], "charge": 0}, "method": {"name": "r²SCAN supercell, relaxed in a fixed cell", "program": "dft", "known_error": "In 25 pure metals the vacancy's energy was 0.3 eV from the measured one on average and up to 1.1 eV off, and five vacancies other than O's in compounds with a gap were 0.2 to 1.1 eV too low; no alloy or metallic compound was checked, and of magnetic compounds only two oxides, whose O vacancies were 0.3 and 0.9 eV too high."}, "notes": ["It is in a supercell of 128 atoms that repeats every 10.4 Å.", "In the compound the chemical potential of Si is at most its element's, and wherever it is lower, the vacancy costs less by as much.", "Only the neutral defect was calculated, though in a crystal with a gap a charged one may cost less.", "An element's sites are numbered in the order in which the structure lists them.", "The remaining notes are on the crystal's structure and ground state.", "The gap in r²SCAN is typically 20 to 30% too narrow, by our tests."], "structure": {"cell": {"a": 8.364, "b": 12.555, "c": 6.205}, "sites": [["Si", "8h", 0, 0.1546, 0.0025], ["Si", "8i", 0.2315, 0.25, 0.5637], ["B", "8h", 0, 0.0691, 0.7287], ["B", "8h", 0, 0.0744, 0.2764], ["B", "16j", 0.1107, 0.1126, 0.5027], ["B", "16j", 0.1749, 0.0016, 0.3447]], "relaxed_in": "r²SCAN", "starting_structure": "a calculated one from the Materials Project"}, "values": {"formation_energy_with_its_atom_put_in_its_element_eV": 3.08, "element_as": "Si (space group Fd-3m)", "change_of_net_moment_muB": 0.0}, "ground_state": {"method": "r²SCAN", "program": "dft", "energy_above_hull_meV_per_atom": 0, "magnetic_order": "none"}, "notes_on_the_results": {"notes": ["Of the sites that DFT relaxed, the cheapest is Si1. With no atom moved, it would take 4.24 eV in a run without spin, and perhaps less with spin.", "Relaxing moves the nearest atoms: 2 B by 0.24 Å outwards on average.", "The crystal's gap in r²SCAN is 1.54 eV, and the vacancy leaves no level deep in it, and no free electrons or holes. Its empty levels lie down to about 0.3 eV under the conduction band.", "A learned potential (PET-OMat) gave DFT its first guesses, and found no other low minimum by pushing the atoms around this vacancy. Also relaxed: Si2 from its first guess, 1.17 eV higher (its largest move is Si's 0.27 Å and its highest filled level lies about 0.5 eV above the valence band); Si2 from a pushed guess, 1.32 eV higher (its largest move is Si's 0.90 Å, its tightest new contact is B–Si at 2.26 Å and its highest filled level lies about 0.4 eV above the valence band)."]}, "run_times": {"this_property": ["The learned potential PET-OMat, relaxations of a supercell with a vacancy (127 atoms, 2 defect positions): 63 s on 16 vCPUs (AMD EPYC).", "r²SCAN relaxation in a fixed cell, 4 runs (8 k-points): from 84 s (127 atoms, 6 steps) to 11 min (127 atoms, 10 steps) on 16 vCPUs, summing to 18 min.", "r²SCAN single point, 11 runs: from 4 s (32 atoms, 32 k-points) to 3.8 min (127 atoms, 8 k-points, spin-polarised) on 16 vCPUs, summing to 17 min.", "Together these used 9.7 vCPU-hours.", "Its runs, timed or not, include those on the perfect crystal, but not any shared ones behind its element's energy."]}}